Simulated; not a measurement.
{"formula": "C28H20CoN8O12", "space_group": "C2", "property": "effective masses", "method": {"name": "r²SCAN+rVV10 without spin–orbit coupling or phonons, as the bare bands' conductivity masses, averaged over each edge's carriers at 300 K", "program": "The DFT code and BoltzTraP2 26.3.1"}, "notes": ["A carrier's mass is the harmonic mean over directions.", "The distance to the next band is the least at one k-point, among the states within 0.1 eV of the edge.", "A density-of-states mass is that of one band with both spins which would hold as many carriers.", "The moments are held in their order, which a real crystal may have lost at 300 K. Another order, even of nearly the same energy, can halve or double a heavy mass.", "Values are capped at 50 mₑ. A heavier mass is only rough, and the interpolation's noise can make it far too light.", "Coordinates of k are in the reciprocal axes of the conventional cell.", "The remaining notes are on the crystal's structure and ground state.", "Without a U, the gap in r²SCAN+rVV10 of a compound with moments on an open d shell can be several times too narrow.", "r²SCAN+rVV10 can choose the wrong magnetic order, or give one to a crystal that really has none."], "caution": "Some of these results are doubtful; see the notes after them.", "values": {"electron_mass_mₑ": 18, "electron_masses_by_direction_mₑ": {"along c": 8.2, "along b": 26, "normal to the bc plane": "over 50"}, "electron_density_of_states_mass_mₑ": 9.7, "effective_density_of_conduction_states_at_300_K_per_cm3": 7.6e+20, "conduction_bottom_at": "Γ", "distance_to_the_next_conduction_band_of_its_spin_eV": 0.0, "distance_to_the_conduction_bottom_of_the_other_spin_eV": 0.01, "hole_mass_mₑ": "over 50", "hole_masses_by_direction_mₑ": {"along c": "over 50", "along b": "over 50", "normal to the bc plane": "over 50"}, "hole_density_of_states_mass_mₑ": 13, "effective_density_of_valence_states_at_300_K_per_cm3": 1.2e+21, "valence_top_at": "zone-boundary point k = (1, 0, −0.5)", "distance_to_the_next_valence_band_of_its_spin_eV": 0.15, "distance_to_the_valence_top_of_the_other_spin_eV": 0.55}, "structure": {"cell": {"a": 21.456, "b": 6.297, "c": 10.77, "beta": 104.29}, "sites": [["Co", "2a", 0, -0.0039, 0], ["C", "4c", 0.0176, 0.4742, 0.4536], ["C", "4c", 0.0172, 0.8545, 0.4534], ["C", "4c", 0.0353, 0.6638, 0.4061], ["C", "4c", 0.0377, 0.3728, 0.1568], ["C", "4c", 0.0724, 0.6744, 0.3041], ["C", "4c", 0.0821, 0.812, 0.9138], ["C", "4c", 0.1228, 0.1754, 0.1966], ["C", "4c", 0.1363, 0.3463, 0.2769], ["C", "4c", 0.1257, 0.6956, 0.8493], ["C", "4c", 0.1385, 0.7858, 0.7404], ["C", "4c", 0.1521, 0.4997, 0.8933], ["C", "4c", 0.1775, 0.6786, 0.6767], ["C", "4c", 0.191, 0.3984, 0.8259], ["C", "4c", 0.2046, 0.4823, 0.7164], ["O", "4c", 0.055, 0.9787, 0.8616], ["O", "4c", 0.0705, 0.7393, 0.0149], ["O", "4c", 0.1676, 0.9557, 0.5331], ["O", "4c", 0.2047, 0.1151, 0.9659], ["O", "4c", 0.2204, 0.6771, 0.5], ["O", "4c", 0.241, 0.6156, 0.1791], ["N", "4c", 0.0609, 0.1939, 0.122], ["N", "4c", 0.0818, 0.4704, 0.2493], ["N", "4c", 0.1896, 0.7784, 0.5621], ["N", "4c", 0.2204, 0.1948, 0.8745], ["H", "4c", 0.0094, 0.4375, 0.8847], ["H", "4c", 0.0312, 0.3249, 0.4178], ["H", "4c", 0.0304, 1.0027, 0.4157], ["H", "4c", 0.0469, 0.7768, 0.2263], ["H", "4c", 0.1196, 0.7466, 0.3404], ["H", "4c", 0.1175, 0.9372, 0.706], ["H", "4c", 0.1527, 0.0419, 0.1866], ["H", "4c", 0.1433, 0.4286, 0.9789], ["H", "4c", 0.1783, 0.3925, 0.3492], ["H", "4c", 0.2344, 0.399, 0.6646]], "relaxed_in": "r²SCAN+rVV10", "starting_structure": "a measured one from the Crystallography Open Database"}, "ground_state": {"method": "r²SCAN+rVV10", "program": "dft", "energy_above_hull_meV_per_atom": 407, "magnetic_order": "ferromagnetic", "kind_of_order_is_decided_in_this_method": false}, "notes_on_the_results": {"notes": ["Electrons, whose edge lies at Γ: 8.25 mₑ along c, 25.5 along b and 130 normal to the bc plane, with a harmonic mean of 17.8. Their density-of-states mass, that of one band with both spins which would hold as many carriers as all their valleys do, is 9.68 mₑ. At the edge's own wavevector, the next band of its spin lies 0.17 eV higher. Among the states within 0.1 eV of the edge, that vertical distance falls to zero. The other spin's edge lies about 0.01 eV higher.", "The valence band comes within 0.02 eV of its top at Γ too.", "Holes, whose edge lies at the zone-boundary point k = (1, 0, −0.5): 360 mₑ along c, 660 along b and over 100000 normal to the bc plane, with a harmonic mean of 700. Their band comes within 0.02 eV of that edge at Γ, where the gap counts as direct. Their density-of-states mass, that of one band with both spins which would hold as many carriers as all their valleys do, is 13.2 mₑ. At the edge's own wavevector, the next band of its spin lies 0.16 eV lower. Among the states within 0.1 eV of the edge, that vertical distance falls to about 0.15 eV. The other spin's edge lies about 0.55 eV lower.", "HSE06 puts the valence top at zone-boundary point k = (0.5, 0.5, −0.5), so the holes' masses may differ from these.", "The gap of these bands, 0.74 eV, is well under HSE06's, 2.58, but HSE06 can overstate the gaps of such compounds, so either may be the nearer.", "The remaining notes are on the crystal's structure and ground state.", "Its volume ends 8% smaller than in the measured structure from which it began. The calculation leaves out thermal and zero-point expansion.", "The magnetic order is undecided, since the lowest states are too close to rank with confidence."], "on_the_method": {"known_error": "We have no test on magnets or on bands as narrow as its electrons' and holes', whose masses depend strongly on the functional, and whose real carriers often hop as small polarons."}}, "run_times": {"this_property": ["r²SCAN+rVV10 single point with band energies, 6 runs (69 atoms, 72 k-points, spin-polarised): from 90 s (bands at 1 k-point) to 10 min (bands at 320 k-points) on 16 vCPUs (AMD EPYC), summing to 29 min.", "BoltzTraP2, band interpolation and Boltzmann transport (69 atoms, 10 bands, 152 irreducible k-points): 3 s on 4 vCPUs (AMD EPYC).", "Together these used 7.6 vCPU-hours."]}}